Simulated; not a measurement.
{"formula": "MgIr2Si2", "space_group": "I4/mmm", "property": "orbital make-up of the electronic states", "method": {"name": "r²SCAN, with Löwdin's projections of the states", "program": "our DFT code", "known_error": "In our tests on 61 crystals, our DFT code and VASP agreed within 0.05 eV on a centre and 1 point on a share nine times in ten, but another choice of orbitals often changes a share by 10 to 60% of itself, and typically moves a centre by 0.1 eV, or by 0.3 for an early metal's d and 0.7 for a metal's p."}, "notes": ["Our DFT code projects the states on free atoms' orbitals, made orthogonal by Löwdin's method, and our own script averages over energy, so counts and shares are approximate.", "A shell's centre is the mean energy of the middle 80% of its filled states, over all its element's atoms, and its marks are the means around their 10% and 90% points. Its count includes its share of the bonds, so a formally empty shell has one too.", "Energies are from the Fermi level, and states are counted down to −12 eV, or −17 for Si 3p. A shell may have gaps between its marks, so its centre is a mean and needn't be a level. Weight in a distant band can pull a mark far out, and the centre too.", "Densities of states are of both spins, and are converged to about 5%, except beside narrow peaks and in dips. Those at the Fermi level are averaged over about 0.1 eV, so beside a steep edge they take in its tail.", "The rest of the states lies in shells that aren't named, such as most elements' outer s, or in no orbital, as between the atoms. Most metals' empty p shells aren't projected on, so their neighbours' counts and shares take in part of that weight.", "These states are calculated without spin–orbit coupling, which would split Ir 5d."], "caution": "The crystal's structure or ground state is in some doubt; see the notes after the results.", "structure": {"cell": {"a": 4.058, "c": 9.557}, "sites": [["Mg", "2a", 0, 0, 0], ["Ir", "4d", 0, 0.5, 0.25], ["Si", "4e", 0, 0, 0.3786]], "relaxed_in": "r²SCAN", "starting_structure": "a calculated one from the Alexandria database"}, "values": {"filled_shells": {"Ir 5d": {"electrons_per_atom": 8.2, "centre_eV": -3.74, "lower_mark_eV": -6.5, "upper_mark_eV": -1.6}, "Si 3p": {"electrons_per_atom": 3.0, "centre_eV": -4.81, "lower_mark_eV": -7.9, "upper_mark_eV": -1.6}}, "states_at_the_fermi_level_per_eV_per_atom": 0.26, "mean_states_per_eV_per_atom_in_ranges_from_the_fermi_level": {"−1.5 to 0 eV": 0.31, "−0.3 to 0 eV": 0.34, "0 to 0.3 eV": 0.24, "0 to 1.5 eV": 0.29}, "shares_at_the_fermi_level_percent": {"Ir 5d": 35, "Si 3p": 30, "the rest": 35}, "states_at_the_fermi_level_per_eV_per_atom_of_its_element": {"Ir 5d": 0.22, "Si 3p": 0.19}}, "ground_state": {"method": "r²SCAN", "program": "our DFT code", "energy_above_hull_meV_per_atom": 48, "magnetic_order": "none"}, "notes_on_the_results": {"notes": ["Within 1.5 eV of the Fermi level the density of states, per eV and atom and averaged over about 0.1 eV, is highest (0.57) at −0.45 eV. It stays above half of that from −0.72 to −0.08 eV. Within 1.5 eV of the Fermi level it is lowest (0.17) at −1.00 eV.", "The remaining notes are on the crystal's structure and ground state.", "Another structure of this formula, one from Alexandria in space group P4/nmm, lies 21 meV per atom below the crystal."]}, "run_times": {"this_property": ["Our DFT code, r²SCAN single point with density of states (5 atoms, 10×10×10 k-mesh, 18×18×18 k-mesh for the density of states): 19 s on 4 vCPUs (AMD EPYC)."]}}